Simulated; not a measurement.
{"formula": "TlCl2", "space_group": "I4_1/a", "property": "band gap", "method": {"name": "HSE06, without phonons or spin–orbit coupling, but for the values that name the coupling", "program": "dft", "known_error": "In our tests on 150 semiconductors to which it gave 1 to 4 eV, HSE06 missed the measured gap by 0.3 eV on average, and was up to about 1 eV too narrow in ionic ones."}, "notes": ["HSE06's band edges were sought on its k-mesh, at points where the ground state's bands lie at or near their edges, and where its own levels pointed to a narrower gap. So a place that symmetry doesn't fix is usually taken from those bands, and is only rough.", "The change that spin–orbit coupling makes to the gap is from HSE06 made self-consistent with it.", "Coordinates of k are in the reciprocal axes of the conventional cell."], "structure": {"origin_choice": 2, "cell": {"a": 6.975, "c": 15.058}, "sites": [["Tl", "4a", 0, 0.25, 0.125], ["Tl", "4b", 0, 0.25, 0.625], ["Cl", "16f", 0.1708, 0.0082, 0.2141]], "relaxed_in": "r²SCAN+rVV10", "starting_structure": "a calculated one from the Materials Project"}, "values": {"band_gap_eV": 2.97, "gap_type": "indirect", "valence_top_at": "near k = (0.36, 0.07, 0)", "conduction_bottom_at": "near k = (0.33, 0.3, 1)", "least_direct_gap_eV": 3.09, "least_direct_gap_at": "near k = (0.26, 0.37, 1)", "band_gap_with_spin_orbit_eV": 2.97, "least_direct_gap_with_spin_orbit_eV": 3.09}, "ground_state": {"method": "r²SCAN+rVV10", "program": "dft", "energy_above_hull_meV_per_atom": 12, "band_gap_eV": 2.27, "band_gap_with_spin_orbit_eV": 2.26, "magnetic_order": "none"}, "run_times": {"this_property": ["HSE06 single point with band energies, 2 runs (12 atoms): 18 s (16 k-points, bands at 3 k-points) and 25 s (32 k-points, bands at 5 k-points) on 16 vCPUs (AMD EPYC).", "HSE06+SOC single point with band energies (12 atoms, 16 k-points, bands at 3 k-points): 2.4 min on 16 vCPUs (AMD EPYC).", "Together these used 50 vCPU-minutes."]}}